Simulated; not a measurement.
{"formula": "Cu5Zn3", "space_group": "P4/mmm", "property": "optical response and colour of a metal", "method": {"name": "r²SCAN", "program": "dft", "known_error": "In our tests on 21 metals, its reflectance near 633 nm missed the measured one by 4 percentage points in the median, but by 19 to 28 in copper, TiN and AuAl₂, and in an earlier test by 38 in VN."}, "notes": ["The spectrum is that of independent particles, without local fields or spin–orbit coupling. The free electrons' damping isn't calculated, but taken as 0.1 eV. The transitions between bands are smeared by 0.1 eV, and their lifetimes, which would smooth peaks and dips, are left out.", "A reflectance is a flat surface's at normal incidence, and the colour is that of its mirror reflection in daylight. They and ε are means over polarisations. The film is free-standing and has that mean ε, and the sunlight is AM1.5G. The sphere is far smaller than the wavelength, and a value for a range is a mean over photon energy. The dip is the lowest clear local minimum from 390 to 750 nm, and its place is only rough.", "r²SCAN puts the filled d bands of Cu too high, so any transitions from them begin too low, in a true metal by some tenths of an eV.", "The lowest plasmon is taken as the first energy at which ε₁ rises through zero with an ε₂ under 2, or under 5 if that zero is sharp. The strongest peak of energy loss can lie far higher. Over 8 eV ε₁ often grazes zero, so the plasmon can be many eV wide, and another zero could have counted. Its energy hasn't been tested against measurement."], "structure": {"cell": {"a": 2.934, "c": 11.325}, "sites": [["Cu", "1a", 0, 0, 0], ["Cu", "2g", 0, 0, 0.2526], ["Cu", "2h", 0.5, 0.5, 0.3748], ["Zn", "1b", 0, 0, 0.5], ["Zn", "2h", 0.5, 0.5, 0.1288]], "relaxed_in": "r²SCAN", "starting_structure": "a calculated one from the Alexandria database"}, "values": {"unscreened_plasma_energy_of_free_electrons_eV": 9.0, "least_unscreened_plasma_energy_over_polarisations_eV": 8.29, "polarisation_of_plasmon_and_onset": "across c", "lowest_plasmon_eV": 13.36, "interband_onset_eV": null, "reflectance_percent": {"450 nm": 44, "550 nm": 90, "633 nm": 96, "650 nm": 96}, "permittivity_at_633_nm": {"ε1": -17, "ε2": 1.7}, "dip_in_reflectance": {"wavelength_nm": 400, "reflectance_percent": 31}, "interband_ε2": {"0.5 eV": 53, "0.75 eV": 11, "1 eV": 4.5, "1.25 eV": 2.3, "1.5 eV": 1.3, "2 eV": 0.56, "3 eV": 5.1, "5 eV": 5.9}, "plasmonic_quality_−ε1/ε2_at_633_nm": 10, "colour_CIELAB": {"L*": 95, "a*": -5, "b*": 34, "C*": 34}, "sunlight_absorbed_by_an_opaque_piece_percent": 14, "daylight_through_a_10_nm_film_percent": 60, "width_of_hyperbolic_range_eV": 0.0, "absorption_of_a_small_sphere_in_water_um2_per_um3": {"400 to 700 nm": 35, "700 to 1350 nm": 0.44}, "mean_interband_ε2_from_800_to_2500_nm": 9.3}, "ground_state": {"method": "r²SCAN", "program": "dft", "energy_above_hull_meV_per_atom": 15, "magnetic_order": "none"}, "notes_on_the_results": {"notes": ["The free electrons' plasma energy is 9.00 eV (9.3 across c and 8.3 along c). The plasmon is given for light polarised across c, where the crystal conducts best. That polarisation's ε₁ first rises through zero at 3.01 eV, but with an ε₂ of 6.4 that is too damped to count as a plasmon. The lowest zero that is sharp, or has little loss, is the plasmon at 13.36 eV. By axis, the lowest plasmons are: none under 8 eV (a zero at 3.01 eV is too damped) across c and 3.02 eV along c.", "Up to 8 eV, the mean ε₂ of the transitions between bands has a local peak of 10 at 3.8 eV. For light polarised across c, the ε₂ of the transitions between bands is already over 1 at 0.3 eV, the lowest energy that is looked at, so no onset is given. But it falls under 1 higher up. Counting only energies below 5 eV, it stays there longest from 1.41 eV, and that stretch ends at 2.24 eV. A clear window, in which it stays under 1 just above the plasmon, is looked for only where the plasmon lies under 5 eV.", "Between 0.5 and 5 eV, a small sphere of it in water absorbs with its most prominent peak at 2.62 eV, where its cross-section for each volume is 78 μm² per μm³ and ε is −4.6 + 2.7i for the polarisation that absorbs most. The sphere's plasmon needs ε₁ near −3.5 and a small ε₂.", "From 3.45 eV to 3.84 eV, ε₁ is negative for one polarisation and positive for another. But to count as hyperbolic it has to be larger in size than ε₂ in both, and no such range is 0.05 eV wide. Within that stretch it comes nearest at 3.69 eV, where ε is −1.3 + 9.9i across c and 1.3 + 10i along c."]}, "run_times": {"this_property": ["r²SCAN single point with independent-particle optics (8 atoms, 676 k-points, 338-point k-mesh for the optics, 100 bands, k·p interpolation between the k-points): 2.1 min on 4 vCPUs (Intel Xeon)."]}}